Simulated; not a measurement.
{"formula": "TaNiGe", "space_group": "Pnma", "property": "vacancy", "of": {"defect": "Ni vacancy", "charge": 0}, "method": {"name": "r²SCAN supercell, relaxed in a fixed cell", "program": "dft", "known_error": "In 25 pure metals the vacancy's energy was 0.3 eV from the measured one on average and up to 1.1 eV off; no alloy or metallic compound was checked, and of magnetic compounds only two oxides, whose O vacancies were 0.3 and 0.9 eV too high."}, "notes": ["It is in a supercell of 48 atoms that repeats every 9.5 Å.", "In the compound the chemical potential of Ni is at most its element's, and wherever it is lower, the vacancy costs less by as much.", "The values leave out spin–orbit coupling."], "structure": {"cell": {"a": 6.26, "b": 3.746, "c": 7.15}, "sites": [["Ta", "4c", 0.0146, 0.25, 0.1763], ["Ni", "4c", 0.1636, 0.25, 0.5738], ["Ge", "4c", 0.2857, 0.25, 0.8866]], "relaxed_in": "r²SCAN", "starting_structure": "a calculated one from the Materials Project"}, "values": {"formation_energy_with_its_atom_put_in_its_element_eV": 1.06, "the_same_with_no_atom_moved_eV": 1.39, "element_as": "ferromagnetic fcc Ni (space group Fm-3m)", "change_of_net_moment_muB": 0.0}, "ground_state": {"method": "r²SCAN", "program": "dft", "energy_above_hull_meV_per_atom": 0, "magnetic_order": "none"}, "notes_on_the_results": {"notes": ["Relaxing moves the nearest atoms: 4 Ge by 0.08 to 0.18 Å inwards.", "A learned potential (PET-OMat) gave DFT its first guess, and found no other low minimum by pushing the atoms around this vacancy."]}, "run_times": {"this_property": ["The learned potential PET-OMat, relaxations of a supercell with a vacancy (47 atoms, 1 defect position): 18 s on 16 vCPUs (Intel Xeon).", "r²SCAN relaxation in a fixed cell (47 atoms, 3×3×3 k-mesh, 5 steps): 38 s on 16 vCPUs (AMD EPYC).", "r²SCAN relaxation in a fixed cell (48 atoms, 3×3×3 k-mesh, 4 steps): 2.6 min on 4 vCPUs (Intel Xeon 6975P-C).", "r²SCAN single point, 5 runs: from 10 s (12 atoms, 108 k-points) to 2.6 min (47 atoms, 3×3×3 k-mesh, spin-polarised) on 4 vCPUs, summing to 6.9 min.", "r²SCAN single point (47 atoms, 6×6×6 k-mesh): 4.3 min on 16 vCPUs (Intel Xeon).", "Together these used 2.0 vCPU-hours.", "Its runs, timed or not, include those on the perfect crystal, but not any shared ones behind its element's energy."]}}